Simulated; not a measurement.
{"series": "Crystals in P6_3/mmc with 2 C, 2 Sn and 4 X in the primitive cell: Hall coefficients", "what_changes": "the element X, and at times its site or the structure's type", "about": "These values are gathered from the members' own records, and the series may have further members that aren't given here. A pair of members is compared in the methods that have both. The methods disagree on it if two put it in opposite orders, each by more than any stated margin, and it's otherwise too close to tell if one is within that margin. Signs are counted likewise. A percentage is null where the mean size is within the margin. Agreement between methods doesn't show that they're right.", "quantities": [{"quantity": "the mean weak-field Hall coefficient at 295 K, for equal mean free paths, in 1e-10 m³/C", "methods_and_checks": ["Plane-wave PAW DFT, on perfect crystals at zero pressure, some of which may really be disordered, or stable only at another pressure or temperature. The main method is r²SCAN. Every method takes the main one's 0 K lattice. The transport is semiclassical, and the scattering isn't calculated: all states are assumed to have equal paths. The mean is a third of the Hall tensor's trace, and is negative for electrons. Our Hall coefficients missed their lab check, which was fixed beforehand for equal paths. In 15 nonmagnetic compounds at room temperature, two of them silicides and none an aluminide, the main method's differed from the measured ones by a median 59%, with one sign wrong, and 5 of 14 elements' signs were wrong too. For equal times the compounds' differed by 57%, with no sign wrong. With the phonons' own scattering they differed by 39%, with no sign wrong, in the 14 that gave a value. Most of the measurements are of films or were read off figures, and three doubtful ones were left out. Other studies of three of our worst misses, which we looked for only afterwards, differ from those used by up to tenfold and lie nearer to ours, so these figures may overstate our errors up to twofold."], "members": [{"member": "Ti2SnC (P6_3/mmc)", "note": "In r²SCAN its ρλ differs 2.6-fold between directions, so a polycrystal's Hall coefficient can lie far from this mean.", "r²SCAN": -1.51, "PBEsol": -1.66, "LAK": -1.36, "HSE06": -1.43, "r²SCAN with spin–orbit coupling": -1.52}, {"member": "Zr2SnC (P6_3/mmc)", "note": "For a field along at least one axis, the Hall coefficient's sign depends on the scattering.", "r²SCAN": -1.75, "PBEsol": -1.86, "LAK": -1.6, "HSE06": -1.76, "r²SCAN with spin–orbit coupling": -2.03}, {"member": "Nb2SnC (P6_3/mmc)", "note": "In HSE06 the program warned of a possible lower state, with a gap or unpaired spins, though true metals can get that warning too. None was searched for. For a field along at least one axis, the Hall coefficient's sign depends on the scattering.", "r²SCAN": -2.04, "PBEsol": -1.82, "LAK": -2.25, "HSE06": -2.21, "r²SCAN with spin–orbit coupling": -2.11}, {"member": "Hf2SnC (P6_3/mmc)", "r²SCAN": -1.33, "PBEsol": -1.4, "LAK": -1.24, "HSE06": -1.4, "r²SCAN with spin–orbit coupling": -2.15}], "agreement": {"margin": 0.05, "all methods": {"on_each_member's_sign": {"agree": 4, "disagree": 0}, "on_each_pair's_order": {"agree": 2, "disagree": 2, "too_close_to_tell": 2}}, "PBEsol against r²SCAN": {"on_each_member's_sign": {"agree": 4, "disagree": 0}, "on_each_pair's_order": {"agree": 5, "disagree": 0, "too_close_to_tell": 1}, "mean_difference": -0.0275, "mean_absolute_difference_as_percent_of_the_mean_size": 8.3, "mean_absolute_difference_in_changes_between_members_as_percent_of_their_mean_size": 48.5}, "LAK against r²SCAN": {"on_each_member's_sign": {"agree": 4, "disagree": 0}, "on_each_pair's_order": {"agree": 6, "disagree": 0}, "mean_difference": 0.045, "mean_absolute_difference_as_percent_of_the_mean_size": 9.0, "mean_absolute_difference_in_changes_between_members_as_percent_of_their_mean_size": 48.1}, "HSE06 against r²SCAN": {"on_each_member's_sign": {"agree": 4, "disagree": 0}, "on_each_pair's_order": {"agree": 5, "disagree": 0, "too_close_to_tell": 1}, "mean_difference": -0.0425, "mean_absolute_difference_as_percent_of_the_mean_size": 5.0, "mean_absolute_difference_in_changes_between_members_as_percent_of_their_mean_size": 34.2}, "r²SCAN with spin–orbit coupling against r²SCAN": {"on_each_member's_sign": {"agree": 4, "disagree": 0}, "on_each_pair's_order": {"agree": 3, "disagree": 2, "too_close_to_tell": 1}, "mean_difference": -0.295, "mean_absolute_difference_as_percent_of_the_mean_size": 17.8, "mean_absolute_difference_in_changes_between_members_as_percent_of_their_mean_size": 111.4}}}, {"quantity": "the mean weak-field Hall coefficient at 295 K, for equal relaxation times, in 1e-10 m³/C", "methods_and_checks": ["Plane-wave PAW DFT, on perfect crystals at zero pressure, some of which may really be disordered, or stable only at another pressure or temperature. The main method is r²SCAN. Every method takes the main one's 0 K lattice. The transport is semiclassical, and the scattering isn't calculated: all states are assumed to have equal times. The mean is a third of the Hall tensor's trace, and is negative for electrons. Our Hall coefficients missed their lab check, which was fixed beforehand for equal paths. In 15 nonmagnetic compounds at room temperature, two of them silicides and none an aluminide, the main method's differed from the measured ones by a median 59%, with one sign wrong, and 5 of 14 elements' signs were wrong too. For equal times the compounds' differed by 57%, with no sign wrong. With the phonons' own scattering they differed by 39%, with no sign wrong, in the 14 that gave a value. Most of the measurements are of films or were read off figures, and three doubtful ones were left out. Other studies of three of our worst misses, which we looked for only afterwards, differ from those used by up to tenfold and lie nearer to ours, so these figures may overstate our errors up to twofold."], "members": [{"member": "Ti2SnC (P6_3/mmc)", "note": "In r²SCAN its ρλ differs 2.6-fold between directions, so a polycrystal's Hall coefficient can lie far from this mean.", "r²SCAN": -3.09, "PBEsol": -3.28, "LAK": -2.91, "HSE06": -2.77, "r²SCAN with spin–orbit coupling": -2.94}, {"member": "Zr2SnC (P6_3/mmc)", "note": "For a field along at least one axis, the Hall coefficient's sign depends on the scattering.", "r²SCAN": -3.08, "PBEsol": -3.33, "LAK": -2.94, "HSE06": -2.9, "r²SCAN with spin–orbit coupling": -3.13}, {"member": "Nb2SnC (P6_3/mmc)", "note": "In HSE06 the program warned of a possible lower state, with a gap or unpaired spins, though true metals can get that warning too. None was searched for. For a field along at least one axis, the Hall coefficient's sign depends on the scattering.", "r²SCAN": -2.34, "PBEsol": -2.27, "LAK": -2.36, "HSE06": -2.37, "r²SCAN with spin–orbit coupling": -2.4}, {"member": "Hf2SnC (P6_3/mmc)", "r²SCAN": -2.29, "PBEsol": -2.37, "LAK": -2.19, "HSE06": -2.18, "r²SCAN with spin–orbit coupling": -2.85}], "agreement": {"margin": 0.05, "all methods": {"on_each_member's_sign": {"agree": 4, "disagree": 0}, "on_each_pair's_order": {"agree": 4, "disagree": 1, "too_close_to_tell": 1}}, "PBEsol against r²SCAN": {"on_each_member's_sign": {"agree": 4, "disagree": 0}, "on_each_pair's_order": {"agree": 4, "disagree": 0, "too_close_to_tell": 2}, "mean_difference": -0.113, "mean_absolute_difference_as_percent_of_the_mean_size": 5.5, "mean_absolute_difference_in_changes_between_members_as_percent_of_their_mean_size": 34.1}, "LAK against r²SCAN": {"on_each_member's_sign": {"agree": 4, "disagree": 0}, "on_each_pair's_order": {"agree": 4, "disagree": 0, "too_close_to_tell": 2}, "mean_difference": 0.1, "mean_absolute_difference_as_percent_of_the_mean_size": 4.1, "mean_absolute_difference_in_changes_between_members_as_percent_of_their_mean_size": 20.4}, "HSE06 against r²SCAN": {"on_each_member's_sign": {"agree": 4, "disagree": 0}, "on_each_pair's_order": {"agree": 4, "disagree": 0, "too_close_to_tell": 2}, "mean_difference": 0.145, "mean_absolute_difference_as_percent_of_the_mean_size": 5.9, "mean_absolute_difference_in_changes_between_members_as_percent_of_their_mean_size": 35.7}, "r²SCAN with spin–orbit coupling against r²SCAN": {"on_each_member's_sign": {"agree": 4, "disagree": 0}, "on_each_pair's_order": {"agree": 4, "disagree": 0, "too_close_to_tell": 2}, "mean_difference": -0.13, "mean_absolute_difference_as_percent_of_the_mean_size": 7.6, "mean_absolute_difference_in_changes_between_members_as_percent_of_their_mean_size": 68.2}}}, {"quantity": "the mean weak-field Hall coefficient at 295 K, for the phonons' own scattering, in 1e-10 m³/C", "methods_and_checks": ["Plane-wave PAW DFT, on perfect crystals at zero pressure, some of which may really be disordered, or stable only at another pressure or temperature. The main method is r²SCAN. The linearised Boltzmann equation was solved at 295 K, at each functional's own 0 K lattice and without spin–orbit coupling, with harmonic phonons and their couplings from density-functional perturbation theory. It leaves out thermal expansion, anharmonicity, defects and all other scattering. The mean is a third of the Hall tensor's trace, and is negative for electrons. Our Hall coefficients missed their lab check, which was fixed beforehand for equal paths. In 15 nonmagnetic compounds at room temperature, two of them silicides and none an aluminide, the main method's differed from the measured ones by a median 59%, with one sign wrong, and 5 of 14 elements' signs were wrong too. For equal times the compounds' differed by 57%, with no sign wrong. With the phonons' own scattering they differed by 39%, with no sign wrong, in the 14 that gave a value. Most of the measurements are of films or were read off figures, and three doubtful ones were left out. Other studies of three of our worst misses, which we looked for only afterwards, differ from those used by up to tenfold and lie nearer to ours, so these figures may overstate our errors up to twofold."], "members": [{"member": "Ti2SnC (P6_3/mmc)", "note": "In r²SCAN its ρλ differs 2.6-fold between directions, so a polycrystal's Hall coefficient can lie far from this mean.", "r²SCAN": -2.19}, {"member": "Zr2SnC (P6_3/mmc)", "r²SCAN": -1.4}, {"member": "Nb2SnC (P6_3/mmc)", "note": "In HSE06 the program warned of a possible lower state, with a gap or unpaired spins, though true metals can get that warning too. None was searched for.", "r²SCAN": -1.96}, {"member": "Hf2SnC (P6_3/mmc)", "r²SCAN": -0.971}]}, {"quantity": "the transverse magnetoresistance at 295 K, in 10 T and for a path of 10 nm, in %", "methods_and_checks": ["Plane-wave PAW DFT, on perfect crystals at zero pressure, some of which may really be disordered, or stable only at another pressure or temperature. The main method is r²SCAN. Every method takes the main one's 0 K lattice. The transport is semiclassical, and the scattering isn't calculated: all states are assumed to have equal paths. It's a mean over three axes at right angles, and has no lab check."], "members": [{"member": "Ti2SnC (P6_3/mmc)", "r²SCAN": 0.54, "PBEsol": 0.54, "LAK": 0.53, "HSE06": 0.52, "r²SCAN with spin–orbit coupling": 1.6}, {"member": "Zr2SnC (P6_3/mmc)", "r²SCAN": 0.74, "PBEsol": 0.83, "LAK": 0.68, "HSE06": 0.72, "r²SCAN with spin–orbit coupling": 1.9}, {"member": "Nb2SnC (P6_3/mmc)", "note": "In HSE06 the program warned of a possible lower state, with a gap or unpaired spins, though true metals can get that warning too. None was searched for.", "r²SCAN": 0.67, "PBEsol": 0.71, "LAK": 0.65, "HSE06": 0.6, "r²SCAN with spin–orbit coupling": 1.5}, {"member": "Hf2SnC (P6_3/mmc)", "r²SCAN": 0.73, "PBEsol": 0.81, "LAK": 0.75, "HSE06": 0.65, "r²SCAN with spin–orbit coupling": 1.6}], "agreement": {"margin": 0.01, "all methods": {"on_each_member's_sign": {"agree": 4, "disagree": 0}, "on_each_pair's_order": {"agree": 3, "disagree": 2, "too_close_to_tell": 1}}, "PBEsol against r²SCAN": {"on_each_member's_sign": {"agree": 4, "disagree": 0}, "on_each_pair's_order": {"agree": 5, "disagree": 0, "too_close_to_tell": 1}, "mean_difference": 0.0525, "mean_absolute_difference_as_percent_of_the_mean_size": 7.8, "mean_absolute_difference_in_changes_between_members_as_percent_of_their_mean_size": 47.0}, "LAK against r²SCAN": {"on_each_member's_sign": {"agree": 4, "disagree": 0}, "on_each_pair's_order": {"agree": 5, "disagree": 0, "too_close_to_tell": 1}, "mean_difference": -0.0175, "mean_absolute_difference_as_percent_of_the_mean_size": 4.1, "mean_absolute_difference_in_changes_between_members_as_percent_of_their_mean_size": 37.9}, "HSE06 against r²SCAN": {"on_each_member's_sign": {"agree": 4, "disagree": 0}, "on_each_pair's_order": {"agree": 5, "disagree": 0, "too_close_to_tell": 1}, "mean_difference": -0.0475, "mean_absolute_difference_as_percent_of_the_mean_size": 7.1, "mean_absolute_difference_in_changes_between_members_as_percent_of_their_mean_size": 34.8}, "r²SCAN with spin–orbit coupling against r²SCAN": {"on_each_member's_sign": {"agree": 4, "disagree": 0}, "on_each_pair's_order": {"agree": 3, "disagree": 1, "too_close_to_tell": 2}, "mean_difference": 0.98, "mean_absolute_difference_as_percent_of_the_mean_size": 146.3, "mean_absolute_difference_in_changes_between_members_as_percent_of_their_mean_size": 178.8}}}]}